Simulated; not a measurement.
{"formula": "ScVP", "space_group": "P4/nmm", "property": "orbital make-up of the electronic states", "method": {"name": "r²SCAN, with Löwdin's projections of the states", "program": "our DFT code", "known_error": "In our tests on 61 crystals, our DFT code and VASP agreed within 0.05 eV on a centre and 1 point on a share nine times in ten, but another choice of orbitals often changes a share by 10 to 60% of itself, and typically moves a centre by 0.1 eV, or by 0.3 for an early metal's d and 0.7 for a metal's p."}, "notes": ["Our DFT code projects the states on free atoms' orbitals, made orthogonal by Löwdin's method, and our own script averages over energy, so counts and shares are approximate.", "A shell's centre is the mean energy of the middle 80% of its filled states, over all its element's atoms, and its marks are the means around their 10% and 90% points. Its count includes its share of the bonds, so a formally empty shell has one too.", "Energies are from the Fermi level, and states are counted down to −17 eV. A shell may have gaps between its marks, so its centre is a mean and needn't be a level. Weight in a distant band can pull a mark far out, and the centre too.", "Densities of states are of both spins, and are converged to about 5%, except beside narrow peaks and in dips. Those at the Fermi level are averaged over about 0.1 eV, so beside a steep edge they take in its tail.", "The rest of the states lies in shells that aren't named, such as most elements' outer s, or in no orbital, as between the atoms. Most metals' empty p shells aren't projected on, so their neighbours' counts and shares take in part of that weight.", "The d shell of Sc is wide enough to take in part of the neighbours' states, so its weight in the filled states and at the Fermi level can be too high."], "caution": "The crystal's structure or ground state is in some doubt; see the notes after the results.", "values": {"filled_shells": {"Sc 3d": {"electrons_per_atom": 2.1, "centre_eV": -1.92, "lower_mark_eV": -6.7, "upper_mark_eV": -0.2}, "V 3d": {"electrons_per_atom": 4.1, "centre_eV": -1.95, "lower_mark_eV": -4.8, "upper_mark_eV": -0.4}, "P 3p": {"electrons_per_atom": 3.9, "centre_eV": -4.25, "lower_mark_eV": -5.7, "upper_mark_eV": -2.6}}, "states_at_the_fermi_level_per_eV_per_atom": 0.5, "mean_states_per_eV_per_atom_in_ranges_from_the_fermi_level": {"−1.5 to 0 eV": 0.68, "−0.3 to 0 eV": 0.88, "0 to 0.3 eV": 0.49, "0 to 1.5 eV": 0.74}, "shares_at_the_fermi_level_percent": {"V 3d": 48, "Sc 3d": 40, "P 3p": 3, "the rest": 9}, "states_at_the_fermi_level_per_eV_per_atom_of_its_element": {"Sc 3d": 0.6, "V 3d": 0.73, "P 3p": 0.042}}, "structure": {"origin_choice": 2, "cell": {"a": 3.618, "c": 6.997}, "sites": [["Sc", "2c", 0.25, 0.25, 0.3585], ["V", "2a", 0.75, 0.25, 0], ["P", "2c", 0.25, 0.25, 0.7558]], "relaxed_in": "r²SCAN", "starting_structure": "a calculated one from the Alexandria database"}, "ground_state": {"method": "r²SCAN", "program": "our DFT code", "energy_above_hull_meV_per_atom": 0, "magnetic_order": "none"}, "notes_on_the_results": {"notes": ["Within 1.5 eV of the Fermi level the density of states, per eV and atom and averaged over about 0.1 eV, is highest (1.33) at the lower end of that range. Within 1.5 eV of the Fermi level it is lowest (0.28) at −1.00 eV.", "The remaining notes are on the crystal's structure and ground state.", "Learned potentials relaxed some other structures of this formula and put them higher, and DFT didn't calculate them, so one may still be lower."]}, "run_times": {"this_property": ["Our DFT code, r²SCAN single point with density of states (6 atoms, 500 k-points, 3,240-point k-mesh for the density of states): 31 s on 4 vCPUs (AMD EPYC)."]}}